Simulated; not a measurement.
{"formula": "TaVCr4", "space_group": "F-43m", "property": "plasma frequency and Fermi velocity", "method": {"name": "r²SCAN", "program": "The DFT code and BoltzTraP2 26.3.1", "known_error": "In our tests on 28 metals, its plasma frequencies missed the measured ones by 13% in the median and were mostly too high, most of all in the magnets Fe and FeSn, at 1.7 and 2.6 times the measured."}, "notes": ["BoltzTraP2 interpolated the bands from 104 irreducible k-points. The sums over the Fermi surface are at 300 K, without spin–orbit coupling. The plasma frequency is Drude's, unscreened. All electrons are taken to have one mean free path λ, which isn't calculated. Correlations that make electrons heavier are left out.", "The remaining notes are on the crystal's structure and ground state.", "r²SCAN puts the magnetic metals Cr, Fe and Co too low in energy beside many of their compounds, so one that has been made can seem unstable, most of all where that element is among its competing phases."], "values": {"plasma_frequency_eV": 3.89, "rms_fermi_velocity_1e5_m_per_s": 2.67, "resistivity_times_mean_free_path_1e-16_ohm_m2": 9.59}, "structure": {"cell": {"a": 6.784}, "sites": [["Ta", "4a", 0, 0, 0], ["V", "4c", 0.25, 0.25, 0.25], ["Cr", "16e", 0.6247, 0.6247, 0.6247]], "relaxed_in": "r²SCAN", "starting_structure": "a calculated one from the Alexandria database"}, "ground_state": {"method": "r²SCAN", "program": "dft", "energy_above_hull_meV_per_atom": 205, "magnetic_order": "none"}, "notes_on_the_results": {"notes": ["On their own k-mesh, these sums have 1.06 states per eV and atom at the Fermi level."]}, "run_times": {"this_property": ["r²SCAN single point with band energies, 3 runs (6 atoms, 8×8×8 k-mesh): from 13 s (bands at 45 k-points) to 26 s (bands at 320 k-points) on 4 vCPUs (Intel Xeon), summing to 52 s.", "BoltzTraP2, band interpolation and Boltzmann transport, 2 runs (6 atoms, 5 bands): 10 s (45 irreducible k-points) and 10 s (104 irreducible k-points) on 4 vCPUs (AMD EPYC).", "Together these used 4.8 vCPU-minutes."]}}